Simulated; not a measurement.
{"series": "on several surfaces: first Cp is adsorbed alone; and in this step it breaks at its C–H bond", "what_changes": "the surface", "about": "These values are gathered from the members' own records, and the series may have further members that aren't given here. A pair of members is compared in the methods that have both. The methods disagree on it if two put it in opposite orders, each by more than any stated margin, and it's otherwise too close to tell if one is within that margin. Signs are counted likewise. A percentage is null where the mean size is within the margin. Agreement between methods doesn't show that they're right.", "quantities": [{"quantity": "the barrier from the lowest earlier minimum on the surface to the saddle, in eV", "methods_and_checks": [{"for": ["bare Al(111)", "bare Cu(111)", "bare Ir(111)", "bare Mo(110)", "bare Pt(111)", "bare Ru(0001)", "bare Ta(110)", "bare W(110)"], "about": "Plane-wave PAW DFT on slabs in the DFT code, with no zero-point terms. A learned potential proposed the structures, r²SCAN+rVV10 converged them, and any other method is a single point on those. This sort of step passed our check against measurements. Against 3 measured barriers to breaking a C–H bond of an alkyl or of formate, on Cu and Al, with zero-point terms added, r²SCAN+rVV10 was off by 0.17 eV on average (16% of their mean size), and too low in each. On the same structures the error was 0.20 eV (19%) in rev-vdW-DF2, 0.23 eV (22%) in RPBE. Of 2 differences over 0.3 eV between those cases, r²SCAN+rVV10 had the right sign in 2, and was off by 0.21 eV (30%) on average. One reference rests on a desorption peak with an assumed prefactor, and no other bond or metal was checked. RPBE has no dispersion term, so can put a state that dispersion binds, as it does a large adsorbed molecule, far too high. The methods' agreement is therefore also counted without it."}, {"for": ["bare Rh(111)"], "about": "Plane-wave PAW DFT on slabs in the DFT code, with no zero-point terms. A learned potential proposed the structures, r²SCAN+rVV10 converged them, and any other method is a single point on those. This sort of step passed our check against measurements. Against 3 measured barriers to breaking a C–H bond of an alkyl or of formate, on Cu and Al, with zero-point terms added, r²SCAN+rVV10 was off by 0.17 eV on average (16% of their mean size), and too low in each. On the same structures the error was 0.20 eV (19%) in rev-vdW-DF2, 0.23 eV (22%) in RPBE. Of 2 differences over 0.3 eV between those cases, r²SCAN+rVV10 had the right sign in 2, and was off by 0.21 eV (30%) on average. One reference rests on a desorption peak with an assumed prefactor, and no other bond or metal was checked. The methods' agreement is therefore also counted without them."}], "members": [{"member": "bare Al(111)", "note": "Its own record lists a doubt.", "r²SCAN+rVV10": 2.07, "rev-vdW-DF2": 2.01, "RPBE": 2.09}, {"member": "bare Cu(111)", "r²SCAN+rVV10": 1.88, "rev-vdW-DF2": 1.87, "RPBE": 1.94}, {"member": "bare Ir(111)", "r²SCAN+rVV10": 1.2, "rev-vdW-DF2": 1.2, "RPBE": 1.25}, {"member": "bare Mo(110)", "r²SCAN+rVV10": 0.88, "rev-vdW-DF2": 0.87, "RPBE": 0.87}, {"member": "bare Pt(111)", "note": "Its own record lists a doubt.", "r²SCAN+rVV10": 1.41, "rev-vdW-DF2": 1.41, "RPBE": 1.33}, {"member": "bare Rh(111)", "note": "Its own record lists a doubt.", "r²SCAN+rVV10": 1.16, "rev-vdW-DF2": 1.13, "RPBE": 1.19}, {"member": "bare Ru(0001)", "r²SCAN+rVV10": 0.91, "rev-vdW-DF2": 0.89, "RPBE": 0.95}, {"member": "bare Ta(110)", "r²SCAN+rVV10": 0.76, "rev-vdW-DF2": 0.81, "RPBE": 0.87}, {"member": "bare W(110)", "r²SCAN+rVV10": 0.95, "rev-vdW-DF2": 0.91, "RPBE": 0.94}], "agreement": {"margin": 0.03, "rev-vdW-DF2 against r²SCAN+rVV10": {"on_each_member's_sign": {"agree": 9, "disagree": 0}, "on_each_pair's_order": {"agree": 34, "disagree": 0, "too_close_to_tell": 2}, "mean_difference": -0.0133, "mean_absolute_difference_as_percent_of_the_mean_size": 2.0, "mean_absolute_difference_in_changes_between_members_as_percent_of_their_mean_size": 6.6}, "RPBE against r²SCAN+rVV10": {"on_each_member's_sign": {"agree": 9, "disagree": 0}, "on_each_pair's_order": {"agree": 33, "disagree": 0, "too_close_to_tell": 3}, "mean_difference": 0.0233, "mean_absolute_difference_as_percent_of_the_mean_size": 3.7, "mean_absolute_difference_in_changes_between_members_as_percent_of_their_mean_size": 11.7}}}, {"quantity": "the largest rise on the whole way from the reactants to the products, any desorption included, in eV", "methods_and_checks": [{"for": ["bare Al(111)", "bare Cu(111)", "bare Ir(111)", "bare Mo(110)", "bare Pt(111)", "bare Ru(0001)", "bare Ta(110)", "bare W(110)"], "about": "Plane-wave PAW DFT on slabs in the DFT code, with no zero-point terms. A learned potential proposed the structures, r²SCAN+rVV10 converged them, and any other method is a single point on those. This sort of step passed our check against measurements. Against 3 measured barriers to breaking a C–H bond of an alkyl or of formate, on Cu and Al, with zero-point terms added, r²SCAN+rVV10 was off by 0.17 eV on average (16% of their mean size), and too low in each. On the same structures the error was 0.20 eV (19%) in rev-vdW-DF2, 0.23 eV (22%) in RPBE. Of 2 differences over 0.3 eV between those cases, r²SCAN+rVV10 had the right sign in 2, and was off by 0.21 eV (30%) on average. One reference rests on a desorption peak with an assumed prefactor, and no other bond or metal was checked. RPBE has no dispersion term, so can put a state that dispersion binds, as it does a large adsorbed molecule, far too high. The methods' agreement is therefore also counted without it."}, {"for": ["bare Rh(111)"], "about": "Plane-wave PAW DFT on slabs in the DFT code, with no zero-point terms. A learned potential proposed the structures, r²SCAN+rVV10 converged them, and any other method is a single point on those. This sort of step passed our check against measurements. Against 3 measured barriers to breaking a C–H bond of an alkyl or of formate, on Cu and Al, with zero-point terms added, r²SCAN+rVV10 was off by 0.17 eV on average (16% of their mean size), and too low in each. On the same structures the error was 0.20 eV (19%) in rev-vdW-DF2, 0.23 eV (22%) in RPBE. Of 2 differences over 0.3 eV between those cases, r²SCAN+rVV10 had the right sign in 2, and was off by 0.21 eV (30%) on average. One reference rests on a desorption peak with an assumed prefactor, and no other bond or metal was checked. The methods' agreement is therefore also counted without them."}], "members": [{"member": "bare Al(111)", "note": "Its own record lists a doubt.", "r²SCAN+rVV10": 2.07, "rev-vdW-DF2": 2.01, "RPBE": 2.09}, {"member": "bare Cu(111)", "r²SCAN+rVV10": 1.88, "rev-vdW-DF2": 1.87, "RPBE": 1.94}, {"member": "bare Ir(111)", "r²SCAN+rVV10": 1.2, "rev-vdW-DF2": 1.2, "RPBE": 1.25}, {"member": "bare Mo(110)", "r²SCAN+rVV10": 0.88, "rev-vdW-DF2": 0.87, "RPBE": 0.87}, {"member": "bare Pt(111)", "note": "Its own record lists a doubt.", "r²SCAN+rVV10": 1.41, "rev-vdW-DF2": 1.41, "RPBE": 1.33}, {"member": "bare Rh(111)", "note": "Its own record lists a doubt.", "r²SCAN+rVV10": 1.16, "rev-vdW-DF2": 1.13, "RPBE": 1.19}, {"member": "bare Ru(0001)", "r²SCAN+rVV10": 0.91, "rev-vdW-DF2": 0.89, "RPBE": 0.95}, {"member": "bare Ta(110)", "r²SCAN+rVV10": 0.76, "rev-vdW-DF2": 0.81, "RPBE": 0.87}, {"member": "bare W(110)", "r²SCAN+rVV10": 0.95, "rev-vdW-DF2": 0.91, "RPBE": 0.94}], "agreement": {"margin": 0.03, "rev-vdW-DF2 against r²SCAN+rVV10": {"on_each_member's_sign": {"agree": 9, "disagree": 0}, "on_each_pair's_order": {"agree": 34, "disagree": 0, "too_close_to_tell": 2}, "mean_difference": -0.0133, "mean_absolute_difference_as_percent_of_the_mean_size": 2.0, "mean_absolute_difference_in_changes_between_members_as_percent_of_their_mean_size": 6.6}, "RPBE against r²SCAN+rVV10": {"on_each_member's_sign": {"agree": 9, "disagree": 0}, "on_each_pair's_order": {"agree": 33, "disagree": 0, "too_close_to_tell": 3}, "mean_difference": 0.0233, "mean_absolute_difference_as_percent_of_the_mean_size": 3.7, "mean_absolute_difference_in_changes_between_members_as_percent_of_their_mean_size": 11.7}}}, {"quantity": "the reaction energy, in eV", "methods_and_checks": [{"for": ["bare Al(111)", "bare Cu(111)", "bare Ir(111)", "bare Mo(110)", "bare Pt(111)", "bare Ru(0001)", "bare Ta(110)", "bare W(110)"], "about": "Plane-wave PAW DFT on slabs in the DFT code, with no zero-point terms. A learned potential proposed the structures, r²SCAN+rVV10 converged them, and any other method is a single point on those. This sort of step passed our check against measurements. Against 3 measured barriers to breaking a C–H bond of an alkyl or of formate, on Cu and Al, with zero-point terms added, r²SCAN+rVV10 was off by 0.17 eV on average (16% of their mean size), and too low in each. On the same structures the error was 0.20 eV (19%) in rev-vdW-DF2, 0.23 eV (22%) in RPBE. Of 2 differences over 0.3 eV between those cases, r²SCAN+rVV10 had the right sign in 2, and was off by 0.21 eV (30%) on average. One reference rests on a desorption peak with an assumed prefactor, and no other bond or metal was checked. RPBE has no dispersion term, so can put a state that dispersion binds, as it does a large adsorbed molecule, far too high. The methods' agreement is therefore also counted without it."}, {"for": ["bare Rh(111)"], "about": "Plane-wave PAW DFT on slabs in the DFT code, with no zero-point terms. A learned potential proposed the structures, r²SCAN+rVV10 converged them, and any other method is a single point on those. This sort of step passed our check against measurements. Against 3 measured barriers to breaking a C–H bond of an alkyl or of formate, on Cu and Al, with zero-point terms added, r²SCAN+rVV10 was off by 0.17 eV on average (16% of their mean size), and too low in each. On the same structures the error was 0.20 eV (19%) in rev-vdW-DF2, 0.23 eV (22%) in RPBE. Of 2 differences over 0.3 eV between those cases, r²SCAN+rVV10 had the right sign in 2, and was off by 0.21 eV (30%) on average. One reference rests on a desorption peak with an assumed prefactor, and no other bond or metal was checked. The methods' agreement is therefore also counted without them."}], "members": [{"member": "bare Al(111)", "note": "Its own record lists a doubt.", "r²SCAN+rVV10": 0.73, "rev-vdW-DF2": 0.81, "RPBE": 0.94}, {"member": "bare Cu(111)", "r²SCAN+rVV10": 1.08, "rev-vdW-DF2": 1.15, "RPBE": 1.21}, {"member": "bare Ir(111)", "r²SCAN+rVV10": 0.69, "rev-vdW-DF2": 0.69, "RPBE": 0.59}, {"member": "bare Mo(110)", "r²SCAN+rVV10": -0.38, "rev-vdW-DF2": -0.27, "RPBE": -0.22}, {"member": "bare Pt(111)", "note": "Its own record lists a doubt.", "r²SCAN+rVV10": 0.77, "rev-vdW-DF2": 0.81, "RPBE": 0.68}, {"member": "bare Rh(111)", "note": "Its own record lists a doubt.", "r²SCAN+rVV10": 0.66, "rev-vdW-DF2": 0.68, "RPBE": 0.74}, {"member": "bare Ru(0001)", "r²SCAN+rVV10": 0.32, "rev-vdW-DF2": 0.34, "RPBE": 0.4}, {"member": "bare Ta(110)", "r²SCAN+rVV10": -0.91, "rev-vdW-DF2": -0.71, "RPBE": -0.65}, {"member": "bare W(110)", "r²SCAN+rVV10": -0.39, "rev-vdW-DF2": -0.25, "RPBE": -0.21}], "agreement": {"margin": 0.03, "rev-vdW-DF2 against r²SCAN+rVV10": {"on_each_member's_sign": {"agree": 9, "disagree": 0}, "on_each_pair's_order": {"agree": 33, "disagree": 0, "too_close_to_tell": 3}, "mean_difference": 0.0756, "mean_absolute_difference_as_percent_of_the_mean_size": 11.5, "mean_absolute_difference_in_changes_between_members_as_percent_of_their_mean_size": 9.8}, "RPBE against r²SCAN+rVV10": {"on_each_member's_sign": {"agree": 9, "disagree": 0}, "on_each_pair's_order": {"agree": 32, "disagree": 2, "too_close_to_tell": 2}, "mean_difference": 0.101, "mean_absolute_difference_as_percent_of_the_mean_size": 21.8, "mean_absolute_difference_in_changes_between_members_as_percent_of_their_mean_size": 18.7}}}]}